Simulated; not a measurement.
{"formula": "FeCo3Pt4", "space_group": "Pmma", "property": "magnetocrystalline anisotropy and orbital moments", "method": {"name": "r²SCAN with spin–orbit coupling, in the projected form, by second variation, summed by tetrahedra, without the spins' canting", "program": "dft", "known_error": "On 20 ferromagnetic metals in our tests, given their measured structures and orders, it had the measured easy direction for 16 and the anisotropy constant within a factor of two for 10, but another order can reverse its sign. r²SCAN has no unique form for spins that can tilt. On 60 random magnets with small cells, in the DFT code but with smearing, older PAW data and coarser k-meshes, the spin–orbit part in its multicollinear form, which we trust less, differed from the projected form's by a median of 21%, and had the other sign for 6."}, "notes": ["The anisotropy field is 2K/M, the magnetic hardness is √(K/μ₀M²), and the bound on the energy product is for a coercivity as large as that field.", "With so heavy an element, second variation can be a third off a self-consistent result.", "The anisotropy is for 0 K, and includes the dipolar energy. We haven't tested the orbital moments against measurements.", "An element's sites are numbered as they come in the structure.", "The remaining notes are on the crystal's structure and ground state.", "r²SCAN puts the magnetic metals Cr, Fe and Co too low in energy beside many of their compounds, so one that has been made can seem unstable, most of all where that element is among its competing phases.", "r²SCAN can give a metal moments that are too large, or that the real one lacks, and can choose the wrong order."], "values": {"anisotropy_constant_MJ_per_m3": 4.2, "anisotropy_energy_meV_per_magnetic_atom": 0.71, "easy_axis": "c", "hard_axis": "b", "direction_is_clear_of_the_k_point_error": true, "anisotropy_field_T": 9.0, "magnetic_hardness_parameter": 1.95, "bound_on_the_energy_product_kJ_per_m3": 276, "spin_magnetisation_T": 1.18, "orbital_moments_μB": {"spins along c": {"Fe": 0.073, "Co1": 0.07, "Co2": 0.08, "Co3": 0.096, "Pt1": 0.087, "Pt2": 0.075}, "spins along a": {"Fe": 0.078, "Co1": 0.062, "Co2": 0.077, "Co3": 0.093, "Pt1": 0.088, "Pt2": 0.083}}}, "structure": {"cell": {"a": 8.664, "b": 5.397, "c": 4.62}, "sites": [["Fe", "2a", 0, 0, 0], ["Co", "2b", 0, 0.5, 0], ["Co", "2e", 0.25, 0, 0.3403], ["Co", "2f", 0.25, 0.5, 0.3319], ["Pt", "4h", 0, 0.2517, 0.5], ["Pt", "4k", 0.25, 0.2512, 0.8498]], "relaxed_in": "r²SCAN", "starting_structure": "a calculated one from the Alexandria database"}, "ground_state": {"method": "r²SCAN", "program": "dft", "energy_above_hull_meV_per_atom": 14, "magnetic_order": "ferromagnetic"}, "notes_on_the_results": {"notes": ["Spin–orbit coupling is added to the collinear state by second variation. In r²SCAN the spin moments within atomic spheres are Fe 3.35, Co1 2.15, Co2 2.19, Co3 2.24, Pt1 0.40, Pt2 0.39 μB. The magnetic atoms are taken to be those of Fe, Co1, Co2 and Co3.", "The easiest direction is c. Spins along a cost 0.71 meV per magnetic atom more, and along b, the hardest, 1.43. The barrier between the first two is K = 4.20 MJ/m³, to within about 0.22 from the k-points and how they are summed.", "In meV per magnetic atom, the energy along a less that along c is made of +0.71 from spin–orbit coupling in second variation with smearing, +0.00 from removing the smearing and −0.01 from the dipolar fields between the atoms (without a sample's shape). Half the change in each element's spin–orbit energy is Fe −0.04, Co −0.06, Pt +0.76. That splits what two elements cause together equally between them, and would add up to the first part if second order were exact.", "Orbital moments are means over a site's atoms, projected on orthogonalised (Löwdin) atomic orbitals, in second variation, and positive where parallel to the atom's spin.", "The dipolar part is summed over the spin density of the run without spin–orbit coupling. It leaves out each atom's field on itself, taking an atom to be all the points that lie nearest to it.", "In its projected form, r²SCAN sees the spin density only along the direction that is being tested, so a tilt of the spins away from that direction has no exchange field. Symmetry lets the spins cant when they lie along some of these directions. The projected form leaves out the energy of that canting, which can exceed the whole anisotropy, and reverse its sign.", "The finest k-mesh has 5,184 points. The directions' energies are summed on it by tetrahedra, which have no smearing but converge more slowly with the k-mesh. The density, the spin and orbital moments and the elements' shares have a Gaussian smearing of 0.1 eV. The PAW data and the cutoff, of 627 eV, are the defaults of the DFT code."]}, "run_times": {"this_property": ["r²SCAN single point (16 atoms, 192 k-points, spin-polarised): 32 s on 8 vCPUs (Intel Xeon).", "NumPy and SciPy, dipolar sum over the spin density: 5 s on 8 vCPUs (Intel Xeon).", "r²SCAN single point with force-theorem magnetic anisotropy, continued from the converged state, 2 runs (16 atoms, 192 k-points, spin-polarised): 5.7 min (1,536-point k-mesh for the non-self-consistent bands) and 14 min (5,184-point k-mesh for the non-self-consistent bands) on 8 vCPUs (Intel Xeon).", "Together these used 2.7 vCPU-hours."]}}